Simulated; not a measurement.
{"formula": "K2ZnCr4O14·2H2O", "space_group": "P-1", "property": "electronic permittivity and Born charges", "method": {"name": "HSE06 perturbation theory, with the ions held, on the structure from r²SCAN", "program": "dft", "known_error": "In our tests of HSE06 on 19 crystals without moments, the electronic permittivity was typically 2% from the measured one, and at worst 35% too low, but no tested crystal was molecular or hydrogen-bonded."}, "notes": ["The indices and the reflectance, at normal incidence, hold well below the gap and above the vibrations, and the polarisability is by Clausius and Mossotti's relation. A single permittivity is a mean over directions, and the single index and the reflectance follow from the mean electronic permittivity. The principal indices are listed lowest first, and the birefringence is their spread.", "Tensors have x along a and y in the plane of a and b, and a Born tensor is that of the atom at its site's listed position, with a row for each direction of the field. An element's sites are numbered in the structure's order.", "The structure's stability wasn't tested in HSE06.", "The remaining notes are on the crystal's structure and ground state.", "In a chromate or an alkali metal's vanadate, the gap in r²SCAN can be too wide, as four were by 15 to 23% in our tests."], "values": {"electronic_permittivity": 2.86, "refractive_index": 1.69, "principal_refractive_indices": [1.636, 1.666, 1.772], "birefringence": 0.136, "reflectance_below_the_gap": 0.066, "electronic_polarisability_Å3_per_formula_unit": 33.2, "electronic_permittivity_tensor": [[2.81, -0.18, -0.03], [-0.18, 2.98, 0.13], [-0.03, 0.13, 2.8]], "born_charges_e": [{"site": "K", "mean": 1.38, "tensor": [[1.46, 0.07, -0.04], [0.1, 1.28, -0.11], [0.08, -0.13, 1.38]]}, {"site": "Zn", "mean": 2.85, "tensor": [[2.18, -0.12, 0.25], [-0.48, 3.61, -0.36], [0.43, 0.31, 2.77]]}, {"site": "Cr1", "mean": 3.12, "tensor": [[2.82, -1.29, -0.25], [-0.17, 3.38, 0.19], [-0.04, 0.45, 3.17]]}, {"site": "Cr2", "mean": 3.11, "tensor": [[3.27, -0.05, -0.36], [-0.87, 3.1, 0.56], [-0.47, 0.18, 2.97]]}, {"site": "O1", "mean": -1.18, "tensor": [[-2.07, 0.06, 0.63], [0, -0.59, 0], [0.75, -0.06, -0.86]]}, {"site": "O2", "mean": -1.03, "tensor": [[-1.38, -0.01, -0.77], [0.09, -0.34, -0.02], [-0.71, 0.01, -1.36]]}, {"site": "O3", "mean": -1.48, "tensor": [[-0.61, -0.08, -0.03], [-0.02, -2.89, -0.97], [0, -0.97, -0.93]]}, {"site": "O4", "mean": -1.37, "tensor": [[-0.64, 0.39, -0.45], [0.19, -1.69, 0.99], [-0.26, 0.87, -1.78]]}, {"site": "O5", "mean": -1.16, "tensor": [[-1.32, -0.17, -0.2], [-0.17, -1.13, -0.13], [0.09, -0.09, -1.03]]}, {"site": "O6", "mean": -1.16, "tensor": [[-0.81, -0.49, 0.33], [-0.32, -1.42, 0.66], [0.31, 0.8, -1.27]]}, {"site": "O7", "mean": -1.1, "tensor": [[-1.27, -0.06, -0.7], [-0.19, -0.67, -0.26], [-1.02, -0.41, -1.35]]}, {"site": "O8", "mean": -1.76, "tensor": [[-2.03, 1.39, 1.08], [1.34, -2.1, -1.1], [0.96, -0.94, -1.16]]}, {"site": "H1", "mean": 0.56, "tensor": [[0.76, -0.18, 0.39], [-0.16, 0.38, 0.02], [0.17, 0.13, 0.54]]}, {"site": "H2", "mean": 0.64, "tensor": [[0.74, 0.49, 0.24], [0.42, 0.88, 0.36], [-0.08, 0, 0.29]]}]}, "structure": {"cell": {"a": 6.731, "b": 7.709, "c": 7.868, "alpha": 88.41, "beta": 80.95, "gamma": 64.11}, "sites": [["K", "2i", 0.2953, 0.2568, 0.3266], ["Zn", "1a", 0, 0, 0], ["Cr", "2i", 0.2552, 0.7972, 0.3388], ["Cr", "2i", 0.2776, 0.4964, 0.8408], ["O", "2i", 0.0291, 0.788, 0.4264], ["O", "2i", 0.151, 0.478, 0.6924], ["O", "2i", 0.166, 0.7132, 0.9259], ["O", "2i", 0.2045, 0.9516, 0.1863], ["O", "2i", 0.2426, 0.0475, 0.8323], ["O", "2i", 0.2815, 0.3407, 0.9831], ["O", "2i", 0.37, 0.8565, 0.4748], ["O", "2i", 0.4418, 0.5628, 0.2516], ["H", "2i", 0.1813, 0.0995, 0.7276], ["H", "2i", 0.2595, 0.1525, 0.8872]], "relaxed_in": "r²SCAN", "starting_structure": "a measured one from the Crystallography Open Database"}, "ground_state": {"method": "r²SCAN", "program": "dft", "energy_above_hull_meV_per_atom": 0, "magnetic_order": "none"}, "run_times": {"this_property": ["HSE06 single point (27 atoms, 18 k-points): 23 s on 16 vCPUs (AMD EPYC).", "HSE06 DFPT permittivity and Born charges with their ground state (27 atoms, 18 k-points, further k-points of its own for the field's response): 2.1 min on 32 vCPUs (Intel Xeon).", "Together these used 73 vCPU-minutes."]}}